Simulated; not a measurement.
{"formula": "Ba2Au3GaSn4", "space_group": "P-4m2", "property": "optical response and colour of a metal", "method": {"name": "r²SCAN", "program": "dft", "known_error": "In our tests on 21 metals, its reflectance near 633 nm missed the measured one by 4 percentage points in the median, but by 19 to 28 in copper, TiN and AuAl₂, and in an earlier test by 38 in VN."}, "notes": ["The spectrum is that of independent particles, without local fields or spin–orbit coupling. The free electrons' damping isn't calculated, but taken as 0.1 eV. The transitions between bands are smeared by 0.1 eV, and their lifetimes, which would smooth peaks and dips, are left out.", "A reflectance is a flat surface's at normal incidence, and the colour is that of its mirror reflection in daylight. They and ε are means over polarisations. The film is free-standing and has that mean ε, and the sunlight is AM1.5G. The sphere is far smaller than the wavelength, and a value for a range is a mean over photon energy.", "r²SCAN puts the filled d bands of Au too high, so any transitions from them begin too low, in a true metal by some tenths of an eV.", "The lowest plasmon is taken as the first energy at which ε₁ rises through zero with an ε₂ under 2, or under 5 if that zero is sharp. The strongest peak of energy loss can lie far higher. Over 8 eV ε₁ often grazes zero, so the plasmon can be many eV wide, and another zero could have counted. Its energy hasn't been tested against measurement."], "values": {"unscreened_plasma_energy_of_free_electrons_eV": 4.25, "least_unscreened_plasma_energy_over_polarisations_eV": 2.56, "polarisation_of_plasmon_and_onset": "across c", "lowest_plasmon_eV": 11.31, "interband_onset_eV": null, "reflectance_percent": {"450 nm": 52, "550 nm": 54, "633 nm": 54, "650 nm": 54}, "permittivity_at_633_nm": {"ε1": -1.4, "ε2": 17}, "interband_ε2": {"0.5 eV": 64, "0.75 eV": 40, "1 eV": 25, "1.25 eV": 20, "1.5 eV": 17, "2 eV": 16, "3 eV": 12, "5 eV": 6.0}, "plasmonic_quality_−ε1/ε2_at_633_nm": 0.08, "colour_CIELAB": {"L*": 78, "a*": 1, "b*": 1, "C*": 1}, "sunlight_absorbed_by_an_opaque_piece_percent": 40, "daylight_through_a_10_nm_film_percent": 28, "width_of_hyperbolic_range_eV": 0.0, "absorption_of_a_small_sphere_in_water_um2_per_um3": {"400 to 700 nm": 17, "700 to 1350 nm": 6.5}, "mean_interband_ε2_from_800_to_2500_nm": 30}, "structure": {"cell": {"a": 4.831, "c": 11.302}, "sites": [["Ba", "2g", 0, 0.5, 0.244], ["Au", "1a", 0, 0, 0], ["Au", "2g", 0, 0.5, 0.6303], ["Ga", "1b", 0.5, 0.5, 0], ["Sn", "1c", 0.5, 0.5, 0.5], ["Sn", "1d", 0, 0, 0.5], ["Sn", "2g", 0, 0.5, 0.8724]], "relaxed_in": "r²SCAN", "starting_structure": "a calculated one from the Alexandria database"}, "ground_state": {"method": "r²SCAN", "program": "dft", "energy_above_hull_meV_per_atom": 0, "magnetic_order": "none"}, "notes_on_the_results": {"notes": ["The free electrons' plasma energy is 4.25 eV (4.9 across c and 2.6 along c). The plasmon is given for light polarised across c, where the crystal conducts best. With the transitions between bands, the lowest plasmon lies at 11.31 eV, where that polarisation's ε₁ rises through zero and ε₂, with the free electrons' part, is 0.87.", "For light polarised across c, the ε₂ of the transitions between bands is already over 1 at 0.3 eV, the lowest energy that is looked at, so no onset is given. A clear window, in which it stays under 1 just above the plasmon, is looked for only where the plasmon lies under 5 eV.", "At 633 nm, by axis, ε is −5.3 + 17i across c and 6.4 + 17i along c. Depending on the polarisation, it reflects 58% across c and 46% along c, a contrast of 12 points.", "The absorption of a small sphere of it in water has no strong, clear peak between 0.5 and 5 eV, but rises to 89 μm² per μm³ by 5 eV. The sphere's plasmon needs ε₁ near −3.5 and a small ε₂.", "From 1.47 eV to 2.82 eV, ε₁ is negative for one polarisation and positive for another. But to count as hyperbolic it has to be larger in size than ε₂ in both, and no such range is 0.05 eV wide. Within that stretch it comes nearest at 1.70 eV, where ε is −7.3 + 17i across c and 5.8 + 13i along c."]}, "run_times": {"this_property": ["r²SCAN single point with independent-particle optics (10 atoms, 256 k-points, 128-point k-mesh for the optics, 157 bands, k·p interpolation between the k-points): 1.8 min on 4 vCPUs (AMD EPYC)."]}}